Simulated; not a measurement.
{"formula": "VSi2", "space_group": "P6_422", "property": "sound speeds, the Debye temperature, and rough estimates of the thermal conductivity", "method": {"name": "Christoffel's equation for sound, starting from the crystal as relaxed in LAK", "program": "VASP 6.6.1", "run_in": "LAK", "by_quantity": ["Debye temperature, longitudinal speed of sound, transverse speed of sound: LAK, from the elastic constants"], "in_general": "The elastic constants, from strained cells in the ground state's own method, give the speeds and the Debye temperature. Cahill's model gives the conductivity of a glass, and Slack's formula a rough one for the crystal, with no scattering calculated and the anharmonicity guessed from Poisson's ratio. In our test on 51 measured crystals, with r²SCAN's elastic constants, Slack's was typically off by a factor of 2.6, either way. The ground state's own program gives the stresses. Our own scripts fit the elastic constants to them, and apply the published formulas."}, "structure": {"cell": {"a": 4.549, "c": 6.352}, "sites": [["V", "3c", 0.5, 0, 0], ["Si", "6i", 0.1622, 0.3244, 0]], "relaxed_in": "LAK", "starting_structure": "a measured one from the Crystallography Open Database"}, "values": {"longitudinal_sound_speed_of_a_polycrystal_in_km/s": 9.33, "shear_sound_speed_of_a_polycrystal_in_km/s": 5.92, "Debye_mean_of_the_sound_speeds_in_km/s": 6.51, "highest_sound_speed_in_any_direction_in_km/s": 10.02, "lowest_sound_speed_in_any_direction_in_km/s": 5.6, "acoustic_impedance_of_a_polycrystal_in_MRayl": 43.8, "Debye_temperature_from_the_elastic_constants_in_K": 832, "least_lattice_thermal_conductivity_at_300_K_by_Cahill's_model_in_W/(m_K)": 1.5, "lattice_thermal_conductivity_at_300_K_by_Slack's_formula_in_W/(m_K)": null}, "notes_on_the_results": {"notes": ["Sound, from the elastic constants by VASP's LAK: in a polycrystal 9.33 km/s lengthwise and 5.92 in shear, from a bulk modulus of 189 GPa, a shear modulus of 165 GPa and a density of 4.69 g/cm³. Its acoustic impedance is 43.8 MRayl.", "The three waves' speeds in km/s are 9.32, 6.10 and 5.60 along a; 10.02, 5.60 and 5.60 along c. Over all directions they range from 5.60 to 10.02.", "Debye temperature: 832 K, from a mean speed of 6.51 km/s, which is over the single crystal's directions and weights the slowest waves most.", "Cahill's model gives 1.50 W/(m K) at 300 K for the conductivity that its lattice would have as a glass, which is roughly the least that it could have.", "In LAK it is a metal, whose electrons carry and scatter heat, so Slack's estimate is left out."]}, "run_times": {"this_calculation": ["The learned potential PET-OMat, finite-difference Hessian to precondition DFT's relaxation, 5 runs (9 atoms): 10 to 13 s each on 4 vCPUs (AMD EPYC), summing to 54 s.", "VASP, LAK relaxation in a fixed cell for the elastic constants, 3 runs (9 atoms, 1,521 k-points, spin-polarised, 2 steps): 6.9 to 9.7 min each on 16 vCPUs, summing to 24 min.", "VASP, LAK relaxation in a fixed cell for the elastic constants, 2 runs (9 atoms, 1,521 k-points, spin-polarised, 3 steps): 27 to 32 min each on 32 vCPUs (Intel Xeon).", "Together these used 38 vCPU-hours."]}}